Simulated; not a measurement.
{"formula": "TiCoGe", "space_group": "P-62m", "property": "electric field gradients and quadrupole couplings", "method": {"name": "r²SCAN", "program": "dft", "known_error": "In our tests on 74 crystals, none a known magnet or with a U, 83 quadrupole couplings lay typically 10% from the measured ones, but small ones can be far off, and in four salts with nearly degenerate d orbitals Fe's Mössbauer splittings were mostly 1.6 to 3 times too large."}, "notes": ["The gradients are for atoms at rest. Vzz is the tensor's principal value of largest size. A coupling is the size of eQVzz/h, for the isotope's tabulated quadrupole moment Q (Stone, IAEA, INDC(NDS)-0833, 2021). A site's number counts its element's sites in the structure's order.", "The gradients are those of the magnetic state, whose order, uneven filling of the orbitals or slight distortion can give a site a gradient or an asymmetry that the structure's symmetry forbids. Where it makes a site's atoms differ, the largest is given. An NQR line leaves out the hyperfine field of that order, which would split it.", "The remaining notes are on the crystal's structure and ground state.", "A crystal with this formula and space group has been made, but this one began from another, predicted structure, and needn't have the same arrangement of atoms.", "r²SCAN puts the magnetic metals Cr, Fe and Co too low in energy beside many of their compounds, so one that has been made can seem unstable, most of all where that element is among its competing phases.", "r²SCAN can give a metal moments that are too large, or that the real one lacks, and can choose the wrong order."], "caution": "Some of these results are doubtful; see the notes after them.", "values": {"sites": {"Ti": {"Vzz_1e21_V_per_m2": 1.18, "asymmetry": 0.58, "isotope": "49Ti", "quadrupole_coupling_size_MHz": 7.04, "highest_NQR_line_MHz": 1.45}, "Co1": {"Vzz_1e21_V_per_m2": 2.17, "asymmetry": 0.0, "Vzz_axis": "along c", "isotope": "59Co", "quadrupole_coupling_size_MHz": 22.0, "highest_NQR_line_MHz": 4.71}, "Co2": {"Vzz_1e21_V_per_m2": 5.01, "asymmetry": 0.0, "Vzz_axis": "along c", "isotope": "59Co", "quadrupole_coupling_size_MHz": 50.8, "highest_NQR_line_MHz": 10.9}, "Ge": {"Vzz_1e21_V_per_m2": 5.81, "asymmetry": 0.64, "isotope": "73Ge", "quadrupole_coupling_size_MHz": 27.5, "highest_NQR_line_MHz": 4.43}}}, "structure": {"cell": {"a": 6.656, "c": 3.164}, "sites": [["Ti", "3f", 0.3844, 0, 0], ["Co", "1a", 0, 0, 0], ["Co", "2d", "1/3", "2/3", 0.5], ["Ge", "3g", 0.7252, 0, 0.5]], "relaxed_in": "r²SCAN", "starting_structure": "a calculated one from the Open Quantum Materials Database"}, "ground_state": {"method": "r²SCAN", "program": "dft", "energy_above_hull_meV_per_atom": 61, "magnetic_order": "antiferromagnetic"}, "notes_on_the_results": {"notes": ["By Löwdin's projections, Co1's d orbitals hold 8.00 electrons, and dxy + dx²−y² − (dxz + dyz)/2 − dz² is −0.07, with z along the axis of Vzz; Co2's d orbitals hold 7.88 electrons, and dxy + dx²−y² − (dxz + dyz)/2 − dz² is +0.12, with z along the axis of Vzz. These counts move charge from anions to cations, so they compare only between sites with like neighbours, and to about 0.03 electron. A positive imbalance makes Vzz more positive, but uneven p orbitals, which aren't counted, often outweigh it.", "At Ti and Ge, a coarser mesh of k-points may change the gradient by up to a quarter, or by 0.04 × 10²¹ V/m² where it is small.", "The remaining notes are on the crystal's structure and ground state.", "The crystal lies 61 meV per atom above another structure of this formula, one built by analogy with a form of TiMnGe, in space group Ima2."]}, "run_times": {"this_property": ["r²SCAN single point with electric field gradients, 2 runs (9 atoms, spin-polarised): 92 s (2,000 k-points) and 3.7 min (3,822 k-points) on 16 vCPUs (AMD EPYC).", "r²SCAN single point (9 atoms, 1,024 k-points, spin-polarised): 60 s on 16 vCPUs (AMD EPYC).", "Together these used 1.7 vCPU-hours."]}}